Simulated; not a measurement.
{"formula": "LiBr", "space_group": "Fm-3m", "property": "dielectric response", "method": {"name": "r²SCAN perturbation theory, at 0 K", "program": "dft", "known_error": "In our tests against measurements, in r²SCAN, electronic permittivities of main-group and closed-shell compounds were typically 4% too high (65 crystals), and static ones under 20 were 4% off (85, mostly measured at room temperature)."}, "notes": ["The indices and the reflectance, at normal incidence, hold well below the gap and above the vibrations, and the polarisability is by Clausius and Mossotti's relation.", "The listed frequencies are harmonic, at Γ and transverse, with each degenerate set given once. Stability away from Γ wasn't calculated.", "The remaining notes are on the crystal's structure and ground state.", "A real form can lie above another if it is made at high pressure or temperature. DFT can also misrank two forms, as r²SCAN puts rutile above anatase, and hcp Co above bcc.", "The gap of a halide in r²SCAN is typically 25 to 35% too narrow, by our tests."], "caution": "The crystal's structure or ground state is in some doubt; see the notes after the results.", "values": {"static_permittivity": 14.3, "electronic_permittivity": 3.22, "ionic_permittivity": 11.1, "refractive_index": 1.79, "principal_refractive_indices": [1.793, 1.793, 1.793], "birefringence": 0.0, "reflectance_below_the_gap": 0.081, "electronic_polarisability_Å3_per_formula_unit": 4.17, "static_permittivity_tensor": [[14.3, 0, 0], [0, 14.3, 0], [0, 0, 14.3]], "electronic_permittivity_tensor": [[3.22, 0, 0], [0, 3.22, 0], [0, 0, 3.22]], "born_charges_e": [{"site": "Li", "mean": 1.22}, {"site": "Br", "mean": -1.22}], "infrared_active_frequencies_cm-1": [158], "permittivity_that_each_adds": [11.1], "other_optical_frequencies_cm-1": [], "highest_polar_longitudinal_frequency_cm-1": 335}, "measured": ["The measured highest infrared-active phonon that isn't an LO mode is 170 cm⁻¹, by far-infrared transmission, on a film (Fuller, thesis, 1965).", "The measured static permittivity is 13.23, at room temperature (quoted by Li, Journal of Physical and Chemical Reference Data, 1976).", "The measured electronic permittivity is 3.17 (quoted by Onishi and Fu, arXiv:2406.06783, 2024).", "The measured refractive index is 1.784, for light of 589 nm, by the immersion method (quoted by Li, Journal of Physical and Chemical Reference Data, 1976).", "A measured frequency includes anharmonicity, which a harmonic one leaves out, and a mode that the measurement doesn't see can lie higher.", "A static permittivity can change greatly with temperature where a phonon is soft.", "An index that is measured with visible or near-infrared light lies above its long-wavelength limit, and the more so the nearer the light is to the gap.", "Measured: electronic permittivity 3.2 (table mostly at 300 K).", "Measured: electronic permittivity 3.16 (293 K).", "Measured: electronic permittivity 3.17.", "Measured: refractive index 1.784 (cubic, at 589 nm).", "Measured: refractive index 1.784 (at 589.3 nm).", "Measured: refractive index 1.778 (cubic, single crystal, at 1000 nm, 298 K).", "Measured: static permittivity 13.2 (table mostly at 300 K).", "Measured: static permittivity 13.25.", "Measured: static permittivity 13.25 (tabulated).", "Measured: zone-centre LO phonon 325 cm⁻¹ (NaCl type, infrared reflectivity oscillator fit)."], "structure": {"cell": {"a": 5.48}, "sites": [["Li", "4a", 0, 0, 0], ["Br", "4b", 0.5, 0.5, 0.5]], "relaxed_in": "r²SCAN", "starting_structure": "a measured one from the Crystallography Open Database"}, "ground_state": {"method": "r²SCAN", "program": "dft", "energy_above_hull_meV_per_atom": 7, "magnetic_order": "none"}, "notes_on_the_results": {"notes": ["The ions' part of the static permittivity comes from the vibration at 158 cm⁻¹, whose kinetic energy is 92% Li.", "The structure's symmetry forbids piezoelectricity.", "The remaining notes are on the crystal's structure and ground state.", "The crystal lies 7 meV per atom above another structure of this formula, one from the Materials Project in space group P6_3mc.", "The competing phase LiBr in space group P6_3mc has its ions in tetrahedra, and isn't the usual form, which is rock salt."]}, "run_times": {"this_property": ["r²SCAN DFPT Γ-point phonons, permittivity and Born charges with their ground state (2 atoms, 6×6×6 k-mesh, further k-points of its own for the field's response): 5 s on 4 vCPUs (AMD EPYC)."]}}